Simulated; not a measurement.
{"formula": "SrGa2Si2O8", "space_group": "P2_1/c", "property": "point defect", "of": {"defect": "Ga on Si's site", "site": ["Si", "4e", 0.0595, 0.0817, 0.7435]}, "method": {"name": "r²SCAN supercell at one k-point, searched from several starting structures in PBEsol, relaxed in VASP, given its energies by single points in our DFT code, corrected for its size, and set against HSE06's band edges", "program": "VASP 6.6.1 for the supercells' structures, with our DFT code for their energies, our DFT code for the band edges and the permittivity, and pydefect 0.10.1 for the correction", "known_error": "This sort of defect wasn't checked systematically, but donors' levels deeper than 0.1 eV were 0.4 eV from measured ones on average, and anion vacancies' 0.6 eV, and localised holes were up to 0.8 eV too deep; formation energies were 0.5 eV off for Schottky and Frenkel pairs, nearly all in halides, and a like calculation of neutral oxygen vacancies was 0.8 eV off. All those tests but the oxygen vacancies' had VASP's energies for the supercells, and not our DFT code's. The cells weren't relaxed again in our DFT code, which would usually change the energies only slightly. A capture's relaxation and emission peak are more sensitive to that."}, "notes": ["Charges from +1 to −1 were calculated, in a supercell of 104 atoms whose images lie 12.2 Å apart. There, at one mean-value k-point, away from Γ, VASP relaxed eleven defect structures with PBEsol, and then, with r²SCAN, the best at each charge that the defect held. A relaxation stops, often at its first step in the second functional, once it is predicted to gain under 4 meV more in the first or 8 meV in the second, and that gain is counted. One that runs out of steps may have up to 50 meV left. The size correction (after Kumagai and Oba) uses a static permittivity of 6.5 to 7.1 by axis. Of two sites it is on the one that is lowest at a charge of −1, by 0.06 eV in PBEsol. Its other charges were started only there, and on another site its levels may differ.", "No charge more negative than −1 was calculated, so any level at which this Ga takes electrons into its own s shell is missing. Only the nearest neighbours are listed, so longer bonds may be left out. HSE06 often makes so wide a gap too narrow, by a few tenths of an eV or, in the widest, by over 2 eV, so levels may lie further from one edge or both than is given, and one just inside the true gap may be missed. The edges' error also passes into the formation energies of charged states, and of those with a shallow or localised carrier.", "The remaining notes are on the crystal's structure and ground state.", "The gap in r²SCAN is typically 20 to 30% too narrow, by our tests."], "caution": "Some of these results are doubtful; see the notes after them.", "structure": {"cell": {"a": 8.406, "b": 9.512, "c": 9.01, "beta": 90.72}, "sites": [["Sr", "4e", 0.2484, 0.0865, 0.1113], ["Ga", "4e", 0.0731, 0.6902, 0.0534], ["Ga", "4e", 0.4305, 0.0747, 0.7282], ["Si", "4e", 0.0595, 0.0817, 0.7435], ["Si", "4e", 0.4463, 0.7008, 0.062], ["O", "4e", 0.0115, 0.0689, 0.3098], ["O", "4e", 0.0593, 0.6285, 0.6232], ["O", "4e", 0.0635, 0.1932, 0.6074], ["O", "4e", 0.2365, 0.0741, 0.8197], ["O", "4e", 0.2747, 0.6441, 0.0067], ["O", "4e", 0.4261, 0.1965, 0.5727], ["O", "4e", 0.4382, 0.6363, 0.6193], ["O", "4e", 0.4842, 0.0985, 0.3058]], "relaxed_in": "r²SCAN", "starting_structure": "a calculated one from the Materials Project"}, "values": {"host_band_gap_eV": 5.97, "stable_charges": [0, -1], "further_charges_may_be_stable": true, "transition_levels": [{"charges": "0/-1", "above_valence_band_eV": 2.11, "below_conduction_band_eV": 3.86, "kind": "hole localised at the defect"}], "formation_energy_with_fermi_level_at_valence_band_top_eV": {"0": 1.92, "-1": 4.03}, "formation_energy_with_fermi_level_in_mid_gap_eV": 1.04, "growth_for_these_energies": {"favours_the_defect": "most", "chemical_potentials_from_elements_at_0_K_eV": {"Ga": -3.57, "Si": -7.14}, "in_equilibrium_with": ["O₂ gas at 1000 K and 1 bar", "solid Ga₂O₃ from the Materials Project", "solid Sr₂Ga₂SiO₇ (structure by analogy)"]}, "opposite_growth": {"chemical_potentials_from_elements_at_0_K_eV": {"Ga": 0.0, "Si": -1.88}, "in_equilibrium_with": ["elemental Ga", "solid SiO₂ from the Materials Project", "solid SrSiO₃ from the Materials Project"], "adds_to_formation_energy_eV": 1.69}, "unpaired_electrons": {"0": 1, "-1": 0}, "capture_of_a_carrier": {"charge_before": 0, "captures": "electron", "zero_phonon_line_eV": 3.86, "relaxation_energy_eV": 1.35, "mean_phonon_energy_meV": 56, "huang_rhys_factor": 23.9, "classical_barrier_to_nonradiative_capture_eV": 1.17, "emission_peak_if_radiative_eV": 2.51, "emission_width_at_300_K_eV": 0.73}}, "ground_state": {"method": "r²SCAN", "program": "our DFT code", "energy_above_hull_meV_per_atom": 0, "magnetic_order": "none"}, "notes_on_the_results": {"notes": ["Aligned by the mean electrostatic potential, HSE06's valence-band top lies 0.85 eV below r²SCAN's, and its conduction-band bottom 0.36 eV above r²SCAN's, whose gap is 4.76 eV with the supercell's settings. Unless it is said below, a deep level stays put while those edges move, so its depth changes by that edge's shift.", "The formation energies and levels are from single points in our DFT code with r²SCAN, at the same k-point, on the structures that VASP relaxed: the perfect cell's and the defect's at charges of +1, 0 and −1, and also as the trapped hole distorts it. The elements' energies are our DFT code's too, as the chemical potentials are. The structures, the spins, the orbitals that decide which states count and the relaxation that follows a capture are VASP's. So are r²SCAN's own gap and band edges above, and the energy by which the perfect crystal traps a carrier, which therefore compares only roughly with the energies here.", "At the level (0/−1) the hole is localised on a single O (one with 2 Ga and 1 Sr neighbours). Its energy is taken from the orbital that it empties, in the distorted cell with that orbital filled, since r²SCAN would spread it out, and moves with the valence-band top from r²SCAN to HSE06. It isn't known whether the defect can turn positive, since no starting structure put a second hole into the first one's distortion.", "At a charge of −1, it has 4 O at 1.83 Å, where Si had 4 O at 1.63 Å. At a charge of 0 the defect has the localised hole. 83% of its orbital is on one O. The O's 2 bonds to Ga, of 1.81 Å, lengthen by 0.11 Å, and its bond to Sr, of 2.54 Å, lengthens by 0.28 Å.", "At a charge of 0 the defect can capture an electron from the conduction-band bottom, which frees 3.86 eV. The atoms then move, by 3.6 amu^½ Å in mass-weighted distance, and give 1.35 eV to phonons, so the emission peaks at 2.51 eV. Of that relaxation, 0.37 eV is the correction for the cell's size, mostly for the ions' polarisation beyond it. The motion and its forces are only those within the cell. By the forces that set off that motion, the phonons' mean energy is 56 meV, and so the Huang–Rhys factor is 24. That makes the band 0.65 eV wide at half its height in the cold, and 0.73 eV at 300 K. The two states' parabolas cross 1.2 eV up, which is the classical barrier to capture without light. Any error in HSE06's gap passes into these energies. Stiff modes rule the phonons' mean energy, so the Huang–Rhys factor is a lower bound. In our tests in GaN, this method's emission peaks were 0.15 to 0.9 eV too low.", "By this method a hole also traps itself in the perfect crystal, by 0.92 eV, so no more than the rest of its depth binds it to the defect.", "O₂ is taken as no richer than at 1000 K and 1 bar, and all else is at 0 K. With the Fermi level less than 1.94 eV below the conduction-band bottom its energy is below zero, so it would form until it had pushed the Fermi level back. The supercell's shape and volume were held, and the strain around this Ga reaches its images, so the formation energies may be too high or too low.", "The remaining notes are on the crystal's structure and ground state.", "Learned potentials relaxed some other structures of this formula and put them higher, and DFT didn't calculate them, so one may still be lower."]}, "run_times": {"this_property": ["Our DFT code, r²SCAN single point (52 atoms, 16 k-points): 17 s on 16 vCPUs (Intel Xeon).", "Our DFT code, HSE06 single point (52 atoms, 8 k-points): 2.5 min on 32 vCPUs (Intel Xeon).", "Our DFT code, r²SCAN single point with band energies (52 atoms, 36 k-points, bands at 4 k-points): 33 s on 16 vCPUs (Intel Xeon).", "Our DFT code, r²SCAN DFPT Γ-point phonons, permittivity and Born charges with their ground state (52 atoms, 16 k-points, further k-points of its own for the field's response): 5.0 min on 16 vCPUs (Intel Xeon).", "pydefect, finite-size charge corrections, 20 runs: 2 to 3 s each on 4 vCPUs, summing to 46 s.", "Our DFT code, r²SCAN single point, 5 runs (104 atoms, 1 k-point): from 81 s to 5.3 min (spin-polarised) on 4 vCPUs (Intel Xeon), summing to 14 min.", "Our DFT code, r²SCAN single point with band energies (52 atoms, 36 k-points, bands at 12 k-points): 2.5 min on 4 vCPUs (Intel Xeon).", "Its runs, timed or not, include those on the perfect crystal, and any on an element, but not those behind its hull of competing phases."]}}